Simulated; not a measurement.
{"formula": "BN", "space_group": "F-43m", "property": "a dopant's or impurity's charge states, levels and formation energy", "of": {"defect": "Pd on B's site"}, "series": ["Guests on B's site in BN (F-43m)", "Pd on B's site in different crystals"], "results": {"r²SCAN": {"method": {"name": "r²SCAN supercell at one k-point, searched from several starting structures in PBEsol, corrected for its size, and set against HSE06's band edges, with the energies of the states that are stable or nearly so from a larger supercell of 280 atoms", "program": "VASP 6.6.1 for the supercells and the alignment of the band edges, and our DFT code for the host's permittivities, gap in HSE06 and competing phases, with our own scripts for the search, the relaxations and the size correction", "known_error": "As it's run here, against 33 measured levels of 4d and 5d metals on a site (21 in Si or Ge), this method was 0.18 eV off on average, or 14% of the gap (35% at worst), and mostly too high, where guessing mid-gap is 26% off. Any that it didn't find in the gap (5) count as at its edge. That passed our mark. The tests of the method as it's run here weren't blind: the calculation, and our rules for which values count, were refined after results on those cases had been seen, though nothing was fitted to them. Formation energies were checked only for 8 interstitial 3d metals in Si, and were 0.43 eV (16%) from measured ones on average, and mostly too low.", "formation_energies": "They are VASP's, all lowered by 0.15 eV, which is our DFT code's difference from it on single points at a charge of 0, each with its own elements. That is because VASP's PAW files here are lighter."}, "values": {"host_band_gap_in_HSE06_eV": 5.79, "stable_charges": [2, 1, 0, -1, -2, -3], "transition_levels": [{"charges": "+2/+1", "above_valence_band_eV": 0.72, "below_conduction_band_eV": 5.07}, {"charges": "+1/0", "above_valence_band_eV": 1.62, "below_conduction_band_eV": 4.17}, {"charges": "0/-1", "above_valence_band_eV": 3.54, "below_conduction_band_eV": 2.25}, {"charges": "-1/-2", "above_valence_band_eV": 4.73, "below_conduction_band_eV": 1.06}, {"charges": "-2/-3", "above_valence_band_eV": 5.64, "below_conduction_band_eV": 0.15}], "formation_energy_with_fermi_level_at_valence_band_top_eV": {"+3": 8.41, "+2": 8.05, "+1": 8.77, "0": 10.39, "-1": 13.93, "-2": 18.66, "-3": 24.3}, "formation_energy_with_fermi_level_in_mid_gap_eV": 10.39, "growth_for_these_energies": {"favours_the_defect": "most", "chemical_potentials_from_elements_at_0_K_eV": {"Pd": 0.0, "B": -1.6}, "in_equilibrium_with": ["N₂ gas at 1000 K and 1 bar", "elemental Pd"]}, "unpaired_electrons": {"+2": 1, "+1": null, "0": 3, "-1": 2, "-2": 1, "-3": 0}, "capture_of_a_carrier": {"charge_before": -1, "captures": "hole", "zero_phonon_line_eV": 3.55, "relaxation_energy_eV": 0.48, "mean_phonon_energy_meV": 119, "huang_rhys_factor": 4.1, "classical_barrier_to_nonradiative_capture_eV": 4.86, "emission_peak_if_radiative_eV": 3.06, "emission_width_at_300_K_eV": 0.57}}, "bader_charges": {"method": "Bader's partition of r²SCAN's density in our DFT code, on VASP's structures and spins, in units of e. They are usually much smaller than formal charges.", "by_the_cell's_charge": {"+2": {"guest": 1.02, "atom_that_it_replaces": 2.26, "nearest_neighbours": [{"element": "N", "count": 4, "mean_charge": -1.75, "in_the_perfect_crystal": -2.26}]}, "+1": {"guest": 0.93, "atom_that_it_replaces": 2.26, "nearest_neighbours": [{"element": "N", "count": 4, "mean_charge": -1.85, "in_the_perfect_crystal": -2.26}]}, "0": {"guest": 0.82, "atom_that_it_replaces": 2.26, "nearest_neighbours": [{"element": "N", "count": 4, "mean_charge": -1.97, "in_the_perfect_crystal": -2.26}]}, "−1": {"guest": 0.64, "atom_that_it_replaces": 2.26, "nearest_neighbours": [{"element": "N", "count": 4, "mean_charge": -2.1, "in_the_perfect_crystal": -2.26}]}, "−2": {"guest": 0.4, "atom_that_it_replaces": 2.26, "nearest_neighbours": [{"element": "N", "count": 4, "mean_charge": -2.2, "in_the_perfect_crystal": -2.26}]}, "−3": {"guest": 0.14, "atom_that_it_replaces": 2.26, "nearest_neighbours": [{"element": "N", "count": 4, "mean_charge": -2.28, "in_the_perfect_crystal": -2.26}]}}}, "second_code": {"method": "Our DFT code repeated the stable states in r²SCAN as single points on VASP's structures and spins, with its own PAW files and its own energies of the elements. It then searched each for a lower electronic state, with the spin free and the atoms held. The structures, the band edges, any change in a larger supercell and any hydrogen-like estimate are taken from the first calculation, so those aren't checked.", "levels_above_valence_band": {"(+2/+1)": {"VASP_eV": 0.72, "dft_eV": 0.71, "difference_as_percent_of_the_gap": -0.2}, "(+1/0)": {"VASP_eV": 1.62, "dft_eV": 1.61, "difference_as_percent_of_the_gap": -0.1}, "(0/−1)": {"VASP_eV": 3.54, "dft_eV": 3.53, "difference_as_percent_of_the_gap": -0.3}, "(−1/−2)": {"VASP_eV": 4.73, "dft_eV": 4.7, "difference_as_percent_of_the_gap": -0.4}, "(−2/−3)": {"VASP_eV": 5.64, "dft_eV": 5.62, "difference_as_percent_of_the_gap": -0.2}}, "formation_energy_from_the_elements_in_mid_gap": {"VASP_eV": 12.13, "dft_eV": 11.98, "difference_as_percent": -1.2}, "search_by_charge": {"+2": "It found no state more than 0.05 eV lower.", "+1": "It found no state more than 0.05 eV lower.", "0": "It found no state more than 0.05 eV lower.", "−1": "It found no state more than 0.05 eV lower.", "−2": "It found no state more than 0.05 eV lower.", "−3": "It found no state more than 0.05 eV lower."}}, "g0w0": {"method": "Our DFT code ran G₀W₀ from r²SCAN, without spin–orbit coupling, on the host's own cell, with a k-mesh of 6×6×6, and on the defect's closed shells, with the supercell's 128 sites and one k-point. A closed shell's quasiparticle gives the level with the atoms held, and our own code corrects that for the cell's size, taking its charge as a point. VASP's energy of the relaxation that follows is added where an electron leaves, and subtracted where one arrives. A level that takes several electrons at once is the mean of its steps. These levels weren't converged in the cell's size or checked against measurements, and a d or f level can depend strongly on the functional from which G₀W₀ starts.", "host's_gap_eV": 6.64, "levels": {"(−2/−3)": {"r²SCAN's_level_as_percent_of_HSE06's_gap": 97, "G₀W₀'s_level_above_its_valence_band_eV": 6.12, "as_percent_of_its_gap": 92, "steps": [{"from_charge": -3, "to_charge": -2, "G₀W₀'s_level_with_the_atoms_held_eV": 5.98, "r²SCAN's_relaxation_energy_eV": 0.44, "change_in_a_larger_supercell_eV": -0.3}]}}}}, "HSE06": {"method": {"name": "HSE06 supercell at one k-point, with the atoms relaxed from where r²SCAN left them after a search in PBEsol, and corrected for its size, with r²SCAN's changes of energy in a larger supercell of 280 atoms", "program": "Our DFT code, after the semilocal runs in VASP 6.6.1, with our own scripts for the search, the relaxations and the size correction", "known_error": "As it's run here, against 33 measured levels of 4d and 5d metals on a site (21 in Si or Ge), this method was 0.12 eV off on average, or 10% of the gap (32% at worst), and mostly too high, where guessing mid-gap is 26% off. Any that it didn't find in the gap (6) count as at its edge. That passed our mark. The tests of the method as it's run here weren't blind: the calculation, and our rules for which values count, were refined after results on those cases had been seen, though nothing was fitted to them."}, "values": {"host_band_gap_eV": 5.79, "stable_charges": [2, 1, 0, -1, -2, -3], "transition_levels": [{"charges": "+2/+1", "above_valence_band_eV": 0.31, "below_conduction_band_eV": 5.48}, {"charges": "+1/0", "above_valence_band_eV": 1.26, "below_conduction_band_eV": 4.53}, {"charges": "0/-1", "above_valence_band_eV": 3.25, "below_conduction_band_eV": 2.54}, {"charges": "-1/-2", "above_valence_band_eV": 4.51, "below_conduction_band_eV": 1.28}, {"charges": "-2/-3", "above_valence_band_eV": 5.56, "below_conduction_band_eV": 0.23}], "capture_of_a_carrier": {"charge_before": -1, "captures": "hole", "zero_phonon_line_eV": 3.25, "relaxation_energy_eV": 0.48, "mean_phonon_energy_meV": 122, "huang_rhys_factor": 3.9, "classical_barrier_to_nonradiative_capture_eV": 4.02, "emission_peak_if_radiative_eV": 2.77, "emission_width_at_300_K_eV": 0.57}}}, "DD-RSH-CAM": {"method": {"name": "DD-RSH-CAM supercell at one k-point, with the atoms relaxed from where r²SCAN left them after a search in PBEsol, and corrected for its size, with r²SCAN's changes of energy in a larger supercell of 280 atoms", "program": "Our DFT code, after the semilocal runs in VASP 6.6.1, with our own scripts for the search, the relaxations and the size correction", "known_error": "As it's run here, against 31 measured levels of 4d and 5d metals on a site (21 in Si or Ge), this method was 0.17 eV off on average, or 13% of the gap (32% at worst), and mostly too high, where guessing mid-gap is 25% off. Any that it didn't find in the gap (6) count as at its edge. That passed our mark. It gave no value for 2 more. The tests of the method as it's run here weren't blind: the calculation, and our rules for which values count, were refined after results on those cases had been seen, though nothing was fitted to them."}, "values": {"host_band_gap_eV": 6.54, "stable_charges": [2, 1, 0, -1, -2, -3], "transition_levels": [{"charges": "+2/+1", "above_valence_band_eV": 0.65, "below_conduction_band_eV": 5.89}, {"charges": "+1/0", "above_valence_band_eV": 1.57, "below_conduction_band_eV": 4.98}, {"charges": "0/-1", "above_valence_band_eV": 3.72, "below_conduction_band_eV": 2.82}, {"charges": "-1/-2", "above_valence_band_eV": 5.03, "below_conduction_band_eV": 1.51}, {"charges": "-2/-3", "above_valence_band_eV": 6.13, "below_conduction_band_eV": 0.41}], "capture_of_a_carrier": {"charge_before": -1, "captures": "hole", "zero_phonon_line_eV": 3.72, "relaxation_energy_eV": 0.5, "mean_phonon_energy_meV": 122, "huang_rhys_factor": 4.1, "classical_barrier_to_nonradiative_capture_eV": 5.2, "emission_peak_if_radiative_eV": 3.22, "emission_width_at_300_K_eV": 0.59}}}}, "agreement": "The functionals r²SCAN, HSE06 and DD-RSH-CAM agree that this defect can turn positive (a donor level) or negative (an acceptor level), and that it is stable at a charge of +2, +1, 0, −1, −2 and −3. A level counts here however deep it is, and needn't dope the crystal. Of the levels that can be compared, (+2/+1) differs most: r²SCAN, HSE06 and DD-RSH-CAM put it 12%, 5% and 10% of the way up their gaps, and differ by 7% of the gap. These results aren't independent: the hybrids start from r²SCAN's structures and spins, or from each other's, and try no other charge, and r²SCAN takes HSE06's band edges.", "formation_energy_from_the_elements_in_mid_gap": {"about": "The guest comes from its element at 0 K, and any atom that it replaces returns to its own, so no compound limits their chemical potentials. The Fermi level is in the middle of HSE06's gap, and each method has its own lowest charge there. The elements have r²SCAN's structures and magnetic orders in each method, but for weak moments and moves worth under 0.05 eV, and any change that r²SCAN found in a larger supercell is added in each. Unless it's noted otherwise, the r²SCAN and rev-vdW-DF2 values are VASP's, shifted by our DFT code's difference from it on single points in r²SCAN. The HSE06 value comes from the same code and supercells as its levels, with no dispersion forces. The rev-vdW-DF2 value comes from single points in VASP on r²SCAN's structures and spins, at each charge within 0.5 eV of the lowest in r²SCAN. HSE06's and rev-vdW-DF2's formation energies haven't been checked against measurements. HSE06's value rests on elemental Pd, and a hybrid is poorly suited to a metal with partly filled d bands.", "r²SCAN": {"program": "VASP, shifted towards our DFT code", "charge": 0, "energy_eV": 11.98}, "HSE06": {"program": "our DFT code", "charge": 0, "energy_eV": 11.82, "by_charge_with_fermi_level_at_valence_band_top_eV": {"+2": 10.25, "+1": 10.56, "0": 11.82, "−1": 15.07, "−2": 19.58, "−3": 25.14}}, "rev-vdW-DF2": {"program": "VASP, shifted towards our DFT code", "charge": 0, "energy_eV": 11.95}, "agreement": {"on_the_sign": "they agree", "spread_eV": 0.16, "spread_as_percent_of_the_mean_size": 1}}, "explaining_quantities": {"about": "These are for the first supercell, and the charges that came out stable, except those whose energy is only an estimate. Each functional relaxes from the last one's structure, and stops once it's predicted to gain under 8 meV more (16 in r²SCAN, after its first step), so distances may be a few hundredths of an Å off its own minimum, or still the last one's. One k-point can split bonds that should be equal, by as much as 6% for a soft centre in a narrow gap, and so a splitting of that size doesn't show a real distortion. A guest's move off its site may be false too. Orbitals are Kohn–Sham ones at the supercell's one k-point, which misses the band edges, and count from that functional's own valence-band top with no correction for the cell's charge, so they aren't transition levels. The nearest atoms needn't all be bonded.", "host_band_edges_on_r²SCAN's_structure_with_the_mean_potentials_aligned": {"r²SCAN": {"valence_band_top_eV": 0.0, "conduction_band_bottom_eV": 4.98}, "HSE06": {"valence_band_top_eV": -0.7, "conduction_band_bottom_eV": 5.09}}, "host_static_permittivity_in_r²SCAN_principal_values": [6.9, 6.9, 6.9], "r²SCAN": {"moments_and_shares": "within VASP's atomic spheres", "nearest_atoms_of_the_replaced_atom_Å": {"N": [1.56, 1.56, 1.56, 1.56]}, "by_charge": {"+2": {"no_atom_moved_in_this_functional": true, "nearest_atoms_Å": {"N": [1.86, 1.86, 1.87, 1.87]}, "guest_off_its_site_Å": 0.04, "largest_move_of_a_host_atom_Å": 0.33, "the_cell's_moment_μB": 1, "moment_on_the_guest_μB": 0.4, "highest_filled_orbital": {"eV": 0.16, "percent_on_the_guest": 42}, "lowest_empty_orbital": {"eV": 0.73, "percent_on_the_guest": 43}}, "+1": {"is_settled": false, "nearest_atoms_Å": {"N": [1.85, 1.86, 1.9, 1.91]}, "guest_off_its_site_Å": 0.0, "largest_move_of_a_host_atom_Å": 0.34, "the_cell's_moment_μB": 2, "moment_on_the_guest_μB": 0.81, "highest_filled_orbital": {"eV": 0.89, "percent_on_the_guest": 43}, "lowest_empty_orbital": {"eV": 1.29, "percent_on_the_guest": 45}}, "0": {"no_atom_moved_in_this_functional": true, "nearest_atoms_Å": {"N": [1.89, 1.89, 1.89, 1.89]}, "guest_off_its_site_Å": 0.01, "largest_move_of_a_host_atom_Å": 0.33, "the_cell's_moment_μB": 3, "moment_on_the_guest_μB": 1.3, "highest_filled_orbital": {"eV": 1.49, "percent_on_the_guest": 44}, "lowest_empty_orbital": {"eV": 2.59, "percent_on_the_guest": 55}}, "-1": {"nearest_atoms_Å": {"N": [1.9, 1.91, 1.92, 1.92]}, "guest_off_its_site_Å": 0.09, "largest_move_of_a_host_atom_Å": 0.4, "the_cell's_moment_μB": 2, "moment_on_the_guest_μB": 0.95, "highest_filled_orbital": {"eV": 2.65, "percent_on_the_guest": 57}, "lowest_empty_orbital": {"eV": 3.37, "percent_on_the_guest": 57}}, "-2": {"nearest_atoms_Å": {"N": [1.92, 1.92, 1.94, 1.94]}, "guest_off_its_site_Å": 0.02, "largest_move_of_a_host_atom_Å": 0.39, "the_cell's_moment_μB": 1, "moment_on_the_guest_μB": 0.51, "highest_filled_orbital": {"eV": 3.48, "percent_on_the_guest": 59}, "lowest_empty_orbital": {"eV": 3.91, "percent_on_the_guest": 59}}, "-3": {"nearest_atoms_Å": {"N": [1.95, 1.95, 1.96, 1.96]}, "guest_off_its_site_Å": 0.02, "largest_move_of_a_host_atom_Å": 0.4, "the_cell's_moment_μB": 0, "highest_filled_orbital": {"eV": 3.94, "percent_on_the_guest": 58}, "lowest_empty_orbital": {"eV": 6.07, "percent_on_the_guest": 6}}}}, "HSE06": {"moments_and_shares": "Hirshfeld's and Voronoi's, in our DFT code", "nearest_atoms_of_the_replaced_atom_Å": {"N": [1.56, 1.56, 1.56, 1.56]}, "by_charge": {"+2": {"nearest_atoms_Å": {"N": [1.85, 1.85, 1.86, 1.86]}, "guest_off_its_site_Å": 0.06, "largest_move_of_a_host_atom_Å": 0.33, "the_cell's_moment_μB": 1, "moment_on_the_guest_μB": 0.33, "highest_filled_orbital": {"eV": -0.06, "percent_on_the_guest": 26}, "lowest_empty_orbital": {"eV": 1.54, "percent_on_the_guest": 32}}, "+1": {"nearest_atoms_Å": {"N": [1.85, 1.85, 1.89, 1.89]}, "guest_off_its_site_Å": 0.02, "largest_move_of_a_host_atom_Å": 0.34, "the_cell's_moment_μB": 2, "moment_on_the_guest_μB": 0.74, "highest_filled_orbital": {"eV": 0.72, "percent_on_the_guest": 27}, "lowest_empty_orbital": {"eV": 2.15, "percent_on_the_guest": 34}}, "0": {"nearest_atoms_Å": {"N": [1.89, 1.89, 1.89, 1.89]}, "guest_off_its_site_Å": 0.01, "largest_move_of_a_host_atom_Å": 0.33, "the_cell's_moment_μB": 3, "moment_on_the_guest_μB": 1.26, "highest_filled_orbital": {"eV": 1.31, "percent_on_the_guest": 30}, "lowest_empty_orbital": {"eV": 3.54, "percent_on_the_guest": 39}}, "-1": {"nearest_atoms_Å": {"N": [1.9, 1.9, 1.91, 1.91]}, "guest_off_its_site_Å": 0.09, "largest_move_of_a_host_atom_Å": 0.39, "the_cell's_moment_μB": 2, "moment_on_the_guest_μB": 0.95, "highest_filled_orbital": {"eV": 2.51, "percent_on_the_guest": 38}, "lowest_empty_orbital": {"eV": 4.36, "percent_on_the_guest": 42}}, "-2": {"nearest_atoms_Å": {"N": [1.91, 1.91, 1.94, 1.94]}, "guest_off_its_site_Å": 0.02, "largest_move_of_a_host_atom_Å": 0.39, "the_cell's_moment_μB": 1, "moment_on_the_guest_μB": 0.52, "highest_filled_orbital": {"eV": 3.45, "percent_on_the_guest": 41}, "lowest_empty_orbital": {"eV": 5.07, "percent_on_the_guest": 43}}, "-3": {"nearest_atoms_Å": {"N": [1.94, 1.94, 1.95, 1.95]}, "guest_off_its_site_Å": 0.02, "largest_move_of_a_host_atom_Å": 0.39, "the_cell's_moment_μB": 0, "highest_filled_orbital": {"eV": 4.07, "percent_on_the_guest": 42}, "lowest_empty_orbital": {"eV": 6.89, "percent_on_the_guest": 2}}}}, "DD-RSH-CAM": {"moments_and_shares": "Hirshfeld's and Voronoi's, in our DFT code", "nearest_atoms_of_the_replaced_atom_Å": {"N": [1.56, 1.56, 1.56, 1.56]}, "by_charge": {"+2": {"nearest_atoms_Å": {"N": [1.85, 1.85, 1.86, 1.86]}, "guest_off_its_site_Å": 0.06, "largest_move_of_a_host_atom_Å": 0.33, "the_cell's_moment_μB": 1, "moment_on_the_guest_μB": 0.32, "highest_filled_orbital": {"eV": -0.2, "percent_on_the_guest": 23}, "lowest_empty_orbital": {"eV": 2.35, "percent_on_the_guest": 33}}, "+1": {"nearest_atoms_Å": {"N": [1.85, 1.85, 1.89, 1.9]}, "guest_off_its_site_Å": 0.01, "largest_move_of_a_host_atom_Å": 0.34, "the_cell's_moment_μB": 2, "moment_on_the_guest_μB": 0.75, "highest_filled_orbital": {"eV": 0.61, "percent_on_the_guest": 25}, "lowest_empty_orbital": {"eV": 2.97, "percent_on_the_guest": 34}}, "0": {"nearest_atoms_Å": {"N": [1.89, 1.89, 1.89, 1.89]}, "guest_off_its_site_Å": 0.01, "largest_move_of_a_host_atom_Å": 0.33, "the_cell's_moment_μB": 3, "moment_on_the_guest_μB": 1.3, "highest_filled_orbital": {"eV": 1.12, "percent_on_the_guest": 27}, "lowest_empty_orbital": {"eV": 4.52, "percent_on_the_guest": 38}}, "-1": {"nearest_atoms_Å": {"N": [1.9, 1.9, 1.91, 1.91]}, "guest_off_its_site_Å": 0.1, "largest_move_of_a_host_atom_Å": 0.39, "the_cell's_moment_μB": 2, "moment_on_the_guest_μB": 1.01, "highest_filled_orbital": {"eV": 2.46, "percent_on_the_guest": 36}, "lowest_empty_orbital": {"eV": 5.38, "percent_on_the_guest": 43}}, "-2": {"nearest_atoms_Å": {"N": [1.92, 1.92, 1.94, 1.94]}, "guest_off_its_site_Å": 0.03, "largest_move_of_a_host_atom_Å": 0.39, "the_cell's_moment_μB": 1, "moment_on_the_guest_μB": 0.57, "highest_filled_orbital": {"eV": 3.45, "percent_on_the_guest": 40}, "lowest_empty_orbital": {"eV": 6.11, "percent_on_the_guest": 42}}, "-3": {"nearest_atoms_Å": {"N": [1.94, 1.94, 1.95, 1.95]}, "guest_off_its_site_Å": 0.02, "largest_move_of_a_host_atom_Å": 0.39, "the_cell's_moment_μB": 0, "highest_filled_orbital": {"eV": 4.11, "percent_on_the_guest": 42}, "lowest_empty_orbital": {"eV": 7.68, "percent_on_the_guest": 2}}}}}, "structure": {"host": {"relaxed_in": "r²SCAN", "relaxed_by": "our DFT code", "cell": {"a": 3.61}, "sites": [["B", "4a", 0, 0, 0], ["N", "4c", 0.25, 0.25, 0.25]], "starting_structure": "a measured one from the Crystallography Open Database"}, "defect_in_r²SCAN": {"supercell_vectors_Å": [[-7.219, 0.0, 7.219], [0.0, 7.219, 7.219], [-7.219, 7.219, 0.0]], "the_16_nearest_atoms_from_the_guest_by_charge_Å": {"+2": [["N", 1.06, 1.07, 1.1], ["N", -1.06, -1.07, 1.1], ["N", 1.11, -1.11, -1.02], ["N", -1.11, 1.11, -1.02], ["B", -1.86, 0.01, -1.81], ["B", 1.86, 0.0, -1.81], ["B", 0.01, -1.86, -1.81], ["B", -0.01, 1.86, -1.81], ["B", -1.85, -1.85, 0.02], ["B", 1.85, 1.85, 0.02], ["B", -1.85, 0.01, 1.89], ["B", 1.85, -0.01, 1.89], ["B", -1.87, 1.87, 0.04], ["B", 1.87, -1.87, 0.04], ["B", -0.01, 1.86, 1.89], ["B", 0.01, -1.86, 1.89]], "+1, not settled": [["N", -1.05, -1.07, 1.1], ["N", 1.06, 1.07, 1.09], ["N", -1.09, 1.11, -1.1], ["N", 1.1, -1.11, -1.1], ["B", -1.83, -1.84, 0.01], ["B", 1.84, 1.85, 0.0], ["B", -1.84, 0.0, 1.86], ["B", -1.85, 0.02, -1.86], ["B", -1.85, 1.86, -0.02], ["B", 1.85, 0.0, 1.86], ["B", 0.0, 1.86, 1.86], ["B", 0.0, -1.85, 1.86], ["B", 1.85, -0.02, -1.86], ["B", 0.02, -1.85, -1.86], ["B", 1.86, -1.86, -0.02], ["B", -0.01, 1.86, -1.86]], "0": [["N", -1.09, 1.09, -1.1], ["N", 1.1, 1.1, 1.09], ["N", 1.09, -1.09, -1.1], ["N", -1.1, -1.1, 1.09], ["B", 1.85, 0.02, 1.84], ["B", 0.02, 1.85, 1.84], ["B", -1.85, -0.02, 1.84], ["B", -0.02, -1.85, 1.84], ["B", -1.84, 1.84, -0.03], ["B", 1.84, -1.84, -0.03], ["B", -1.84, -1.84, 0.01], ["B", 1.84, 1.84, 0.01], ["B", 0.02, -1.84, -1.85], ["B", -1.84, 0.02, -1.85], ["B", 1.84, -0.02, -1.85], ["B", -0.02, 1.84, -1.85]], "-1": [["N", -1.14, 1.15, -1.0], ["N", 1.15, -1.15, -1.0], ["N", -1.07, -1.08, 1.17], ["N", 1.08, 1.07, 1.17], ["B", -1.84, 0.05, -1.74], ["B", -0.04, 1.85, -1.74], ["B", 1.85, -0.05, -1.74], ["B", 0.05, -1.85, -1.74], ["B", -1.83, -1.84, 0.12], ["B", 1.83, 1.83, 0.12], ["B", -1.85, 1.85, 0.07], ["B", 1.85, -1.86, 0.07], ["B", -1.83, -0.03, 1.92], ["B", 0.03, 1.83, 1.92], ["B", 1.83, 0.02, 1.92], ["B", -0.02, -1.84, 1.92]], "-2": [["N", 1.08, 1.09, 1.14], ["N", -1.08, -1.09, 1.14], ["N", 1.12, -1.13, -1.11], ["N", -1.12, 1.13, -1.11], ["B", -1.81, 1.82, -0.02], ["B", 1.81, -1.82, -0.02], ["B", -1.82, 0.05, -1.81], ["B", 1.82, -0.04, -1.81], ["B", 0.04, -1.83, -1.81], ["B", -1.82, -1.82, 0.06], ["B", -0.04, 1.83, -1.81], ["B", 1.82, 1.82, 0.06], ["B", -1.82, -0.03, 1.85], ["B", 1.82, 0.03, 1.85], ["B", 0.03, 1.82, 1.85], ["B", -0.03, -1.82, 1.85]], "-3": [["N", 1.13, -1.13, -1.11], ["N", -1.13, 1.13, -1.11], ["N", 1.12, 1.13, 1.15], ["N", -1.12, -1.13, 1.15], ["B", 0.04, -1.81, -1.79], ["B", 1.81, -0.04, -1.79], ["B", -0.04, 1.81, -1.79], ["B", -1.81, 0.04, -1.79], ["B", 1.81, -1.81, -0.02], ["B", -1.81, 1.81, -0.02], ["B", -1.81, -1.81, 0.05], ["B", 1.81, 1.81, 0.06], ["B", 0.04, 1.81, 1.83], ["B", -1.81, -0.04, 1.83], ["B", 1.81, 0.04, 1.83], ["B", -0.04, -1.81, 1.83]]}}}, "notes": {"on all the methods": ["Charges from +3 to −3 were calculated, in a supercell of 128 atoms whose images lie 10.2 Å apart. There, at one mean-value k-point, away from Γ, VASP relaxed 66 defect structures with PBEsol, and then, with r²SCAN, the best at each charge that the defect held. A relaxation stops, often at its first step in the second functional, once it is predicted to gain under 4 meV more in the first or 8 meV in the second (16 after its first step), and that gain is counted. One that runs out of steps may have up to 50 meV left. The size correction (after Kumagai and Oba) uses a static permittivity of 6.9. Of the structures in PBEsol, 36 began from random distortions, at charges of +3, +2, +1, 0, −1, −2 and −3. Where PBEsol left other forms near the best there, the lowest few were relaxed in r²SCAN too. That stage, with its finds carried to nearby charges, lowered the first supercell's own state by 0.09 eV at +1.", "Only the nearest neighbours are listed, so longer bonds may be left out.", "Every value leaves out spin–orbit coupling, which in r²SCAN hardly changes the host's gap.", "The host was relaxed with its symmetry kept. On a coarser k-mesh that both codes took, VASP's gap with the supercell's PAW files differs from our DFT code's in HSE06 by −0.008 eV (−0.1%), and in DD-RSH-CAM by −0.005 eV (−0.1%).", "DD-RSH-CAM's share of exact exchange comes from the electronic permittivity in r²SCAN, and wasn't made self-consistent. Fitted to the screening in the random-phase approximation on r²SCAN's bands, its inverse range is 1.65 Å⁻¹.", "The search can still miss a lower structure. In 91 settled defects of a random sample, twelve further random starting structures at each charge that they held lowered the least energy at some Fermi level by over 0.1 eV in 11, in r²SCAN's first supercell. The median of those falls was 0.4 eV (17% of the gap), and the largest 1.9 eV. Counting unstable charges too, 27 of 424 states fell by over 0.1 eV. This record's values include no such further random structures.", "At a charge of +1, the stage with random starts replaced the search's earlier state, for a gain of under 0.5 eV. That earlier state didn't go on to any larger supercell or hybrid, where it could be the lower. ", "To scale any error here, 0.1 eV is 1.7% of this crystal's gap in HSE06. The tests and other runs of ours that the methods' notes cite mostly used earlier builds of the programs."], "on r²SCAN": ["Aligned by the mean electrostatic potential, HSE06's valence-band top lies 0.70 eV below r²SCAN's, and its conduction-band bottom 0.11 eV above r²SCAN's, whose gap is 4.98 eV with the supercell's settings. Unless it is said below, a deep level stays put while those edges move, so its depth changes by that edge's shift.", "With r²SCAN, VASP also relaxed the states that are stable or nearly so in a larger supercell, of 280 atoms whose images lie 13.0 Å apart, and corrected them likewise. That changed their energies by −0.12 eV at +2, −0.12 eV at +1, −0.29 eV at 0, −0.33 eV at −1, −0.49 eV at −2 and −0.79 eV at −3. The results include those changes, while the structures and the relaxation that follows a capture are the first cell's. Any other charge takes the change of the nearest one that was repeated. Counting from the valence-band top, the first cell alone gave (+2/+1) at 0.71 eV; (+1/0) at 1.79 eV; (0/−1) at 3.58 eV; (−1/−2) at 4.90 eV. A still larger cell might move (+1/0), (−1/−2), (−2/−3) and the formation energy by up to as much again, either way.", "At a charge of −1, with two unpaired electrons and 52% of the atoms' spin on one Pd, it has 4 N at 1.91 Å, where B had 4 N at 1.56 Å. At a charge of −2, with one unpaired electron and 56% of the atoms' spin on one Pd, it has 4 N at 1.93 Å, where B had 4 N at 1.56 Å. At a charge of 0, with three unpaired electrons and 47% of the atoms' spin on one Pd, it has 4 N at 1.89 Å, where B had 4 N at 1.56 Å. At a charge of +1, with two unpaired electrons and 43% of the atoms' spin on one Pd, it has 4 N at 1.85 to 1.91 Å, where B had 4 N at 1.56 Å. At a charge of −3, it has 4 N at 1.96 Å, where B had 4 N at 1.56 Å.", "At a charge of −1 the defect can capture a hole from the valence-band top, which frees 3.55 eV. The atoms then move, by 1.2 amu^½ Å in mass-weighted distance, and give 0.48 eV to phonons, so the emission peaks at 3.06 eV. Of that relaxation, 0.17 eV is the correction for the cell's size, mostly for the ions' polarisation beyond it. The motion and its forces are only those within the cell. By the forces that set off that motion, the phonons' mean energy is 119 meV, and so the Huang–Rhys factor is 4.1. That makes the band 0.56 eV wide at half its height in the cold, and 0.57 eV at 300 K. The two states' parabolas cross 4.9 eV up, which is the classical barrier to capture without light. Any error in HSE06's gap passes into these energies. Stiff modes rule the phonons' mean energy, so the Huang–Rhys factor is a lower bound. This isn't the light of a transition within Pd's own d or f shells, which wasn't calculated. In our tests of an earlier version of this method in GaN, emission peaks were 0.15 to 0.9 eV too low, or 4 to 26% of its gap.", "Where Pd has a partly filled d or f shell, its levels are less sure, since r²SCAN misplaces such a shell. The spin isn't settled, since in the first supercell, with no unpaired electrons the charge of +1 lies only about 0.13 eV higher than with two. That near the conduction-band bottom, and at so high a charge, (−2/−3) may not lie in the gap at all, given the error of the correction for the cell's size.", "N₂ is taken as no richer than at 1000 K and 1 bar, and all else is at 0 K.", "The supercell's shape and volume were held, and the strain around this Pd reaches its images, so the formation energies may be too high or too low.", "The size correction reaches 3.2 eV in the first supercell, so the energy at a charge of +3, +2 and −3 is less sure. Its structure at a charge of +2 isn't described here, and may differ by bonds that are broken or made. HSE06 often makes so wide a gap too narrow, by a few tenths of an eV or, in the widest, by over 2 eV, so levels may lie further from one edge or both than is given, and one just inside the true gap may be missed. The edges' error also passes into the formation energies of charged states, and of those with a shallow or localised carrier.", "The chemical potentials rest on energies at 0 K in r²SCAN, by our DFT code, of the elements, the host and any competing phases, each relaxed within its symmetry and searched for lower magnetic states in small cells. Those phases were picked from lists of known and predicted crystals by earlier calculations and learned potentials' estimates, so one may have been missed. Unmeasured cells that seem to be only the host with a little of the guest weren't counted."], "on HSE06": ["Our DFT code then relaxed the perfect cell and eight of the defect's structures in HSE06, on the same lattice. The perfect cell's atoms hardly moved. The valence-band top is the perfect cell's highest level, moved by HSE06's step from its k-point to the true top, and the gap of 5.8 eV is HSE06's by our DFT code.", "At each structure's end our DFT code searched for a lower electronic state, with the net spin free. The atoms were held in that search, so it can miss a state that is lower only once they have moved. For the states that count it found none more than 0.03 eV lower.", "With r²SCAN, VASP also relaxed the states that are stable or nearly so in a larger supercell, of 280 atoms whose images lie 13.0 Å apart, and corrected them likewise. That changed their energies by −0.12 eV at +2, −0.12 eV at +1, −0.29 eV at 0, −0.33 eV at −1, −0.49 eV at −2 and −0.79 eV at −3. HSE06 wasn't run in that cell, and its energies at those charges are given the same changes. A still larger cell might move a level by up to as much again, either way. Any other charge takes the change of the nearest one that was repeated.", "As the Fermi level rises through the gap, the defect's charge goes from +2 to +1, then 0, then −1, then −2, then −3. (+2/+1) lies 0.31 eV above the valence-band top and 5.48 eV below the conduction-band bottom. (+1/0) lies 1.26 eV above the valence-band top and 4.53 eV below the conduction-band bottom. (0/−1) lies 3.25 eV above the valence-band top and 2.54 eV below the conduction-band bottom. (−1/−2) lies 4.51 eV above the valence-band top and 1.28 eV below the conduction-band bottom. (−2/−3) lies 5.56 eV above the valence-band top and 0.23 eV below the conduction-band bottom.", "Counting from the valence-band top, the study from r²SCAN's energies, in the same gap, has (+2/+1) at 0.72 eV; (+1/0) at 1.62 eV; (0/−1) at 3.55 eV; (−1/−2) at 4.73 eV; (−2/−3) at 5.64 eV.", "At a charge of −1, with two unpaired electrons and 47% of the atoms' spin on one Pd, it has 4 N at 1.91 Å, where B had 4 N at 1.56 Å. At a charge of 0, with three unpaired electrons and 42% of the atoms' spin on one Pd, it has 4 N at 1.89 Å, where B had 4 N at 1.56 Å. At a charge of −2, with one unpaired electron and 52% of the atoms' spin on one Pd, it has 4 N at 1.91 to 1.94 Å, where B had 4 N at 1.56 Å. At a charge of +1, with two unpaired electrons and 52% of the atoms' spin on one Pd and one N, it has 4 N at 1.85 to 1.89 Å, where B had 4 N at 1.56 Å. At a charge of −3, it has 4 N at 1.94 Å, where B had 4 N at 1.56 Å.", "The defect's own relaxation in HSE06 gained 0.03 eV at +3, 0.03 eV at +2, 0.02 eV at +1, 0.01 eV at 0, 0.01 eV at −1, 0.00 eV at −2 and 0.01 eV at −3.", "At a charge of −1 the defect can capture a hole from the valence-band top, which frees 3.25 eV. The atoms then move, by 1.1 amu^½ Å in mass-weighted distance, and give 0.48 eV to phonons, so the emission peaks at 2.77 eV. Of that relaxation, 0.17 eV is the correction for the cell's size, mostly for the ions' polarisation beyond it. The motion and its forces are only those within the cell. By the forces that set off that motion, the phonons' mean energy is 122 meV, and so the Huang–Rhys factor is 3.9. That makes the band 0.57 eV wide at half its height in the cold, and 0.57 eV at 300 K. The two states' parabolas cross 4.0 eV up, which is the classical barrier to capture without light. Any error in HSE06's gap passes into these energies. Stiff modes rule the phonons' mean energy, so the Huang–Rhys factor is a lower bound. This isn't the light of a transition within Pd's own d or f shells, which wasn't calculated. This hybrid's light, as it's calculated here, wasn't checked against measurement.", "Where Pd has a partly filled d or f shell, its levels are less sure, since its starting structures and spins come from semilocal functionals, and a hybrid too can misplace such a shell. That near the conduction-band bottom, and at so high a charge, (−2/−3) may not lie in the gap at all, given the error of the correction for the cell's size.", "HSE06 often makes so wide a gap too narrow, by a few tenths of an eV or, in the widest, by over 2 eV, so levels may lie further from one edge or both than is given, and one just inside the true gap may be missed."], "on DD-RSH-CAM": ["Our DFT code then relaxed the perfect cell and eight of the defect's structures in DD-RSH-CAM, on the same lattice. The perfect cell's atoms hardly moved. The valence-band top is the perfect cell's highest level, moved by DD-RSH-CAM's step from its k-point to the true top, and the gap of 6.5 eV is DD-RSH-CAM's by our DFT code. DD-RSH-CAM's share of exact exchange falls from 100% at short range to 22% at long range, which is the inverse of the crystal's electronic permittivity, and is half way between at 0.3 Å.", "At each structure's end our DFT code searched for a lower electronic state, with the net spin free. The atoms were held in that search, so it can miss a state that is lower only once they have moved. For the states that count it found none more than 0.03 eV lower.", "With r²SCAN, VASP also relaxed the states that are stable or nearly so in a larger supercell, of 280 atoms whose images lie 13.0 Å apart, and corrected them likewise. That changed their energies by −0.12 eV at +2, −0.12 eV at +1, −0.29 eV at 0, −0.33 eV at −1, −0.49 eV at −2 and −0.79 eV at −3. DD-RSH-CAM wasn't run in that cell, and its energies at those charges are given the same changes. A still larger cell might move a level by up to as much again, either way. Any other charge takes the change of the nearest one that was repeated.", "As the Fermi level rises through the gap, the defect's charge goes from +2 to +1, then 0, then −1, then −2, then −3. (+2/+1) lies 0.65 eV above the valence-band top and 5.89 eV below the conduction-band bottom. (+1/0) lies 1.57 eV above the valence-band top and 4.98 eV below the conduction-band bottom. (0/−1) lies 3.72 eV above the valence-band top and 2.82 eV below the conduction-band bottom. (−1/−2) lies 5.03 eV above the valence-band top and 1.51 eV below the conduction-band bottom. (−2/−3) lies 6.13 eV above the valence-band top and 0.41 eV below the conduction-band bottom.", "Counting from the valence-band top, the study from r²SCAN's energies, in HSE06's gap of 5.8 eV, has (+2/+1) at 0.72 eV; (+1/0) at 1.62 eV; (0/−1) at 3.55 eV; (−1/−2) at 4.73 eV; (−2/−3) at 5.64 eV. That puts (+2/+1) 5.07 eV, (+1/0) 4.17 eV, (0/−1) 2.24 eV, (−1/−2) 1.06 eV and (−2/−3) 0.15 eV below HSE06's conduction-band bottom.", "At a charge of −1, with two unpaired electrons and 50% of the atoms' spin on one Pd, it has 4 N at 1.91 Å, where B had 4 N at 1.56 Å. At a charge of 0, with three unpaired electrons and 44% of the atoms' spin on one Pd, it has 4 N at 1.89 Å, where B had 4 N at 1.56 Å. At a charge of −2, with one unpaired electron and 57% of the atoms' spin on one Pd, it has 4 N at 1.92 to 1.94 Å, where B had 4 N at 1.56 Å. At a charge of +1, with two unpaired electrons and 69% of the atoms' spin on one Pd and two N, it has 4 N at 1.85 to 1.90 Å, where B had 4 N at 1.56 Å. At a charge of −3, it has 4 N at 1.95 Å, where B had 4 N at 1.56 Å.", "The defect's own relaxation in DD-RSH-CAM gained 0.04 eV at +3, 0.04 eV at +2, 0.03 eV at +1, 0.02 eV at 0, 0.02 eV at −1, 0.01 eV at −2 and 0.01 eV at −3.", "At a charge of −1 the defect can capture a hole from the valence-band top, which frees 3.72 eV. The atoms then move, by 1.2 amu^½ Å in mass-weighted distance, and give 0.50 eV to phonons, so the emission peaks at 3.22 eV. Of that relaxation, 0.17 eV is the correction for the cell's size, mostly for the ions' polarisation beyond it. The motion and its forces are only those within the cell. By the forces that set off that motion, the phonons' mean energy is 122 meV, and so the Huang–Rhys factor is 4.1. That makes the band 0.58 eV wide at half its height in the cold, and 0.59 eV at 300 K. The two states' parabolas cross 5.2 eV up, which is the classical barrier to capture without light. Any error in DD-RSH-CAM's gap passes into these energies. Stiff modes rule the phonons' mean energy, so the Huang–Rhys factor is a lower bound. This isn't the light of a transition within Pd's own d or f shells, which wasn't calculated. This hybrid's light, as it's calculated here, wasn't checked against measurement.", "Where Pd has a partly filled d or f shell, its levels are less sure, since its starting structures and spins come from semilocal functionals, and a hybrid too can misplace such a shell.", "The search can miss holes that are trapped on separate anions, and the hybrid was given a further start for them only where its notes say so, on one choice of atoms. So a state with several holes may lie lower than any here, by some tenths of an eV or more, which would move or add levels on the valence band's side."]}, "run_times": ["HSE06 single point, with a search for lower states, in our DFT code, 2 runs (128 atoms): 215 to 728 s each on 8 vCPUs (AMD EPYC, Intel Xeon).", "HSE06 relaxation, with a search for lower states, in our DFT code, 9 runs (128 atoms): 81 to 2,672 s each on 8 vCPUs (AMD EPYC, Intel Xeon).", "HSE06 band edges of the host in our DFT code (2 atoms): 5 s on 16 vCPUs (AMD EPYC).", "DD-RSH-CAM single point, with a search for lower states, in our DFT code, 2 runs (128 atoms): 271 to 579 s each on 8 vCPUs (AMD EPYC, Intel Xeon).", "DD-RSH-CAM relaxation, with a search for lower states, in our DFT code, 9 runs (128 atoms): 178 to 3,967 s each on 8 vCPUs (AMD EPYC, Intel Xeon).", "DD-RSH-CAM band edges of the host in our DFT code (2 atoms): 8 s on 16 vCPUs (AMD EPYC).", "HSE06 single point of a reference in our DFT code, 2 runs (1 to 12 atoms): 19 to 34 s each on 8 vCPUs (AMD EPYC, Intel Xeon).", "r²SCAN single point, with a search for lower states, in our DFT code, 7 runs (128 atoms): 38 to 264 s each on 8 vCPUs (AMD EPYC, Intel Xeon).", "r²SCAN single point of a reference in our DFT code, 2 runs (1 to 12 atoms): 3 s each on 8 vCPUs (AMD EPYC).", "G₀W₀ of the host in our DFT code (2 atoms): 7 s on 16 vCPUs (AMD EPYC).", "G₀W₀ of a doped supercell in our DFT code (128 atoms): 215 s on 16 vCPUs (Intel Xeon)."]}